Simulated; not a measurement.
{"formula": "Yb3Pd4Ge4", "space_group": "Immm", "property": "magnetic ground state among collinear orders", "method": {"name": "r²SCAN", "program": "our DFT code", "known_error": "On compounds of Ce, Yb and the actinides in our tests, it told rightly whether a magnet has a net moment or is an antiferromagnet in 29 of 41, and gave moments to 30 of 43 that have no magnetic order."}, "notes": ["The moments are spins alone, and a site's is that within a sphere whose radius is about 0.4 of its atom's shortest bond.", "A label such as Yb1 counts that element's sites, in the structure's order.", "The values with spin–orbit coupling rest on a further run, with no atom moved and the spins started along c. All the others leave it out.", "r²SCAN binds trivalent Yb too weakly, by about 0.6 eV for each Yb atom beyond its usual error, and divalent YbCl₂ by 0.4, in our tests against measurement. It also puts Yb's filled 4f levels too high, which narrows the gap of a compound of divalent Yb or closes it."], "caution": "Some of these results are doubtful; see the notes after them.", "structure": {"cell": {"a": 4.162, "b": 7.106, "c": 13.782}, "sites": [["Yb", "2a", 0, 0, 0], ["Yb", "4j", 0.5, 0, 0.3752], ["Pd", "8l", 0, 0.3015, 0.3247], ["Ge", "4h", 0, 0.1814, 0.5], ["Ge", "4i", 0, 0, 0.2208]], "relaxed_in": "r²SCAN", "starting_structure": "a calculated one from the Materials Project"}, "values": {"magnetic_order": "ferromagnetic", "kind_of_order_is_decided_in_this_method": false, "net_moment_μB_per_formula_unit": 0.61, "magnetisation_T": 0.035, "site_moments_μB": {"Yb1": -0.04, "Yb2": 0.34}, "spin_polarisation_at_fermi_level_percent": -42, "with_spin_orbit": {"sizes_of_spin_moments_μB": {"Yb": 0.14}, "net_spin_moment_μB_per_formula_unit": 0.27}, "without_it_on_the_same_k_points": {"sizes_of_spin_moments_μB": {"Yb": {"from": 0.01, "to": 0.2}}, "net_spin_moment_μB_per_formula_unit": 0.38}, "list_of_orders": [{"order": "no moments", "energy_meV_per_magnetic_atom": -1.4}, {"order": "spins opposed in all of the Yb2–Yb2 pairs at 3.44 Å, all at 4.16 Å and half at 5.37 Å (0.2 μB on Yb)", "energy_meV_per_magnetic_atom": -0.7}, {"order": "spins opposed in none of the Yb2–Yb2 pairs at 3.44 Å, none at 4.16 Å and half at 5.37 Å (0.2 μB on Yb)", "energy_meV_per_magnetic_atom": -0.3}, {"order": "spins opposed in none of the Yb2–Yb2 pairs at 3.44 Å, all at 4.16 Å and half at 5.37 Å (0.2 μB on Yb)", "energy_meV_per_magnetic_atom": -0.2}, {"order": "parallel spins", "energy_meV_per_magnetic_atom": 0}]}, "ground_state": {"method": "r²SCAN", "program": "our DFT code", "energy_above_hull_meV_per_atom": 7}, "repeats": [{"of": "relaxation and ground state", "report": ["It gave no result. It was stopped before it finished."], "run_times": {"this_calculation": ["VASP, r²SCAN single point (11 atoms, 24 k-points, spin-polarised, light settings): 37 min on 4 vCPUs (Intel Xeon).", "The learned potential PET-OMat, finite-difference Hessian to precondition DFT's relaxation, 2 runs (11 atoms): 8 to 9 s each on 4 vCPUs.", "VASP, r²SCAN relaxation, unfinished (11 atoms, 120 k-points, spin-polarised): 6.0 h on 16 vCPUs (AMD EPYC).", "VASP, r²SCAN relaxation, unfinished (11 atoms, 480 k-points, spin-polarised): 10 h on 32 vCPUs (AMD EPYC).", "Together these used 419 vCPU-hours."]}}], "notes_on_the_results": {"notes": ["By their coarse meshes of k-points, the list's energies can be several meV off.", "The polarisation is averaged over about 0.1 eV, and is negative since it favours the minority spin.", "The magnetic order is undecided, since the lowest states are too close to rank with confidence. One of them has opposed spins and no net moment, and the values are for another. DFT often gives a metal weak moments that the real one lacks, so this one's may not be real.", "This is the lowest state found from 11 collinear starts. The list's distances and energies, per magnetic atom, are from rougher runs with fewer k-points, on the structure relaxed from parallel spins. With the full k-points, and relaxed only where that promised a gain, the best other state (spins opposed in all of the pairs at 3.44 Å, all at 4.16 Å and half at 5.37 Å) lies 0.3 meV per magnetic atom higher. The list leaves out further states, from 0.0 up. The atoms that count as magnetic here are 2/3 of the Yb.", "Its states at the Fermi level have no value with spin–orbit coupling, since the ground state and the further runs with it and without it don't all have the same net moment, which may or may not be the coupling's doing."]}}